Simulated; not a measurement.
{"formula": "Mn(AsF6)2", "space_group": "P-1", "property": "lattice thermal conductivity", "of": {"temperature_K": 300}, "method": {"name": "the phonons' Boltzmann equation with three-phonon, four-phonon and isotope scattering but none by spins, and wave-like tunnelling between branches, on forces from r²SCAN+U+rVV10", "program": "The DFT code, phono3py 4.13 and FourPhonon 1.3, with our own scripts for the force constants", "known_error": "Our test against measurement left out runs that failed such a check."}, "notes": ["The crystal is taken as perfectly ordered, and any mixing of its elements on one kind of site, as in a solid solution, would usually lower the conductivity, and greatly if their masses differ widely.", "The forces are those of the antiferromagnetic state that was calculated, at 0 K. Heat that the spins carry is left out, and so is their scattering of phonons. That scattering would lower the lattice's part, above all where the spins are disordered. In our test at 300 K, MnF₂, MnO and MnTe, and NiO and Fe₂O₃ with a U, came out at 0.7 to 1.4 times their measured conductivities, but Cr₂O₃ at 3.4 times.", "An element's sites are numbered in the order in which the structure lists them.", "Wavevectors q are in the reciprocal axes of the conventional cell.", "The remaining notes are on the crystal's structure and ground state.", "In our tests on five chlorides and bromides, the gap in r²SCAN with a U was up to 1.5 eV too narrow. We have tested no fluoride, whose gap may be several eV too narrow.", "r²SCAN+U+rVV10 can choose the wrong magnetic order, or give one to a crystal that really has none."], "caution": "Some of these results are doubtful; see the notes after them.", "structure": {"cell": {"a": 4.878, "b": 5.328, "c": 8.355, "alpha": 74.46, "beta": 90.01, "gamma": 62.47}, "sites": [["Mn", "1a", 0, 0, 0], ["As", "2i", 0.2532, 0.5111, 0.7355], ["F", "2i", -0.0179, 0.7287, 0.5638], ["F", "2i", -0.0009, 0.7194, 0.8615], ["F", "2i", 0.0724, 0.2804, 0.7907], ["F", "2i", 0.4289, 0.7271, 0.714], ["F", "2i", 0.4888, 0.7264, 0.3593], ["F", "2i", 0.4906, 0.7249, 0.067]], "relaxed_in": "r²SCAN+U+rVV10 (U = 1.7 eV on Mn)", "starting_structure": "a guess, made by putting other elements into another crystal's structure, and relaxing or resizing it with learned potentials"}, "values": {"conductivity_W_per_m_K": null}, "ground_state": {"method": "r²SCAN+U+rVV10", "program": "dft", "energy_above_hull_meV_per_atom": 0, "magnetic_order": "antiferromagnetic"}, "notes_on_the_results": {"notes": ["The conductivity isn't settled, since much of the heat would pass by tunnelling between modes, which this method overestimates in a crystal of weakly bound layers, chains or molecules.", "The solution itself came to 0.95 W/(m K), as a mean over directions. That and the figures below may be far off, and count as no values. The force constants were fitted to the forces in 70 randomly displaced supercells, with Born charges found by perturbation theory with PBEsol+U, on the crystal as relaxed in that, with a U of 3.9 eV on Mn.", "By direction, the solution came to 0.98 W/(m K) along a, 1.16 along b and 0.74 along c, and its principal values are 0.69, 0.98 and 1.18. The lowest lies 5° from the normal to a and b. The lowest isn't settled, since much of it is tunnelling between modes, which this method overestimates across weakly bound layers or chains.", "The heat capacity is 2.63 MJ/(m³ K). In displacements as large as classical thermal motion's, the cubic forces are 15% of the harmonic ones. The strongest bonds set that figure, which says little of a loosely held atom. Over all the modes, most of which carry little heat, the phonons' widths are on average 4.6% of their frequencies, and would be 2.5% without four-phonon scattering. Four-phonon collisions make 28% of the scattering of those that carry the heat.", "Half of the heat is carried by phonons below 41 cm⁻¹, and nine tenths below 265, in a spectrum that reaches 782 and whose widest gap runs from 637 to 719. Half is carried by free paths of over 5.9 nm, in modes that hold 1.2% of the heat capacity. Half is carried by phonons that are faster than 1.7 km/s, and half by those that live longer than 3.4 ps. These medians follow whichever modes still carry the heat, so more scattering can raise them.", "By frequency, in steps of 50 cm⁻¹ from zero, the shares of the heat are 63, 19, 4, 1, 2, 1, 0, 3 and 1%, with 5% above 450. By branch, counted from the lowest at each wavevector, the first 6 carry 23, 27, 24, 3, 2 and 1%, and the other 39 together 20%.", "These are the 8 modes with the largest shares of the heat on this mesh of 495 wavevectors, each with its number of equivalent wavevectors, its frequency, speed and lifetime, and their joint share: branch 3 at q = (0, 1/9, 0), ×2, 30 cm⁻¹, 3.5 km/s, 10 ps, 3.0%; branch 3 at q = (1/11, 1/11, 0), ×2, 23 cm⁻¹, 3.4 km/s, 11 ps, 2.6%; branch 3 at q = (1/11, −2/99, 0), ×2, 27 cm⁻¹, 3.3 km/s, 7.8 ps, 2.0%; branch 2 at q = (1/11, 1/11, 0), ×2, 16 cm⁻¹, 2.6 km/s, 12 ps, 1.8%; branch 2 at q = (1/11, −2/99, 0), ×2, 15 cm⁻¹, 2.1 km/s, 17 ps, 1.7%; branch 3 at q = (0, 1/9, 1/5), ×2, 35 cm⁻¹, 3.4 km/s, 5.0 ps, 1.4%; branch 2 at q = (0, 1/9, 0), ×2, 17 cm⁻¹, 2.2 km/s, 12 ps, 1.3%; branch 3 at q = (0, 0, 1/5), ×2, 25 cm⁻¹, 2.8 km/s, 5.3 ps, 1.2%. The modes nearest Γ also stand for the longer waves that the mesh misses, so their shares, and those of the lowest frequencies, depend on the mesh. The four-phonon rates are sampled at random, so the lifetime and share of a mode that is scattered mostly that way can be far off.", "It would be 43% higher without four-phonon scattering, the same with one isotope of each element, and the same by relaxation times. Tunnelling between modes gives 29% of it, or 0.28 W/(m K), which is left out of the shares of the heat above. Our own correction for the longest sound waves, which phono3py's mesh samples poorly, gives 9% of the conductivity. In grains of 100 nm, whose walls scatter every phonon, it is 0.89 W/(m K), or 94% as much. That includes 0.28 W/(m K) of tunnelling, which was calculated again with the walls' scattering added to the modes' widths. Of the heat in those grains, tunnelling aside, half is carried below 44 cm⁻¹ and nine tenths below 351, and the lowest three branches carry 72%. Tunnelling isn't calculated again for the mean values without four-phonon scattering and with one isotope of each element, but is held at 0.28 W/(m K).", "By the fitted force constants, the lowest optical mode at Γ is 71 cm⁻¹, with 82% of its kinetic energy on F (18% on F5 and 16% on F4) and 16% on Mn; and the lowest mode of the waves that double the cell, at q = (0, 0, 1/2), is 27 cm⁻¹, with 52% of its kinetic energy on F (11% on F6 and 11% on F2), 33% on As and 15% on Mn. Under 40 cm⁻¹ the fit can be off by tens of cm⁻¹, and can hide a weak instability. A mode can be low because its atoms are heavy, so these shares needn't show which atom is held most loosely.", "At 300 K its phonons are strongly damped. Heat then also shifts their frequencies, which is left out, and can change the value by a third or more.", "A separate calculation of its harmonic spectrum, by frozen waves, found no imaginary mode at its own wavevectors."]}, "run_times": {"this_property": ["Drawing of randomly displaced supercells: 2 s on 4 vCPUs (AMD EPYC).", "r²SCAN+U+rVV10 single point, 74 runs (spin-polarised): from 12 s (90 atoms, 3 k-points) to 1.7 min (150 atoms, 4 k-points) on 16 vCPUs, summing to 56 min.", "PBEsol+U single point (30 atoms, 30 k-points, spin-polarised): 8 s on 16 vCPUs (Intel Xeon).", "PBEsol+U relaxation, 3 runs (30 atoms, spin-polarised): from 13 s (24 k-points, 2 steps) to 54 s (30 k-points, 15 steps) on 16 vCPUs (Intel Xeon), summing to 1.7 min.", "PBEsol+U single point with band energies, 2 runs (30 atoms, 96 k-points, spin-polarised): 23 s (bands at 14 k-points) and 53 s (bands at 69 k-points) on 16 vCPUs.", "PBEsol+U DFPT permittivity and Born charges with their ground state (30 atoms, 24 k-points, further k-points of its own for the field's response, spin-polarised): 71 s on 16 vCPUs (Intel Xeon).", "phono3py and FourPhonon, phonon Boltzmann transport with three-phonon scattering and randomly sampled four-phonon processes, after a fit of force constants to given forces (15 atoms, 495 three-phonon q-points): 9.0 min on 16 vCPUs (AMD EPYC).", "Together these used 19 vCPU-hours."]}}